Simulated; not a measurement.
{"formula": "CeYBr3", "space_group": "C2/m", "property": "magnetic ground state among collinear orders", "method": {"name": "r²SCAN+rVV10", "program": "dft", "known_error": "On compounds of Ce, Yb and the actinides in our tests, it told rightly whether a magnet has a net moment or is an antiferromagnet in 29 of 41, and gave moments to 30 of 43 that have no magnetic order. Its competing phases and elements may have used any of our builds. Put on one zero, their energies agreed within 0.13 meV per atom in nine of ten, but about one magnetic run in fifty ended in another state."}, "notes": ["The moments are spins alone, and a site's is that within a sphere whose radius is about 0.4 of its atom's shortest bond.", "r²SCAN leaves the 4f electron of trivalent Ce at the Fermi level, which can make an insulator a metal. A partly filled 4f shell has several states in r²SCAN, and a calculation can end in one that is up to 0.1 eV per atom above the lowest.", "Beside the open 4f shell of trivalent Ce, Eu or Yb, the gap in r²SCAN+rVV10 usually opens at the 4f levels, and was 4 to 8 times too narrow in our tests on five oxides.", "The moment on Ce is the spin alone, without the orbital moment, which opposes the spin and is usually larger."], "caution": "Some of these results are doubtful; see the notes after them.", "structure": {"cell": {"a": 16.261, "b": 4.003, "c": 10.911, "beta": 117.92}, "sites": [["Ce", "4i", 0.1357, 0, 0.2914], ["Y", "4i", 0.4156, 0, 0.0472], ["Br", "4i", 0.056, 0, 0.7427], ["Br", "4i", 0.2263, 0, 0.1132], ["Br", "4i", 0.3476, 0, 0.4858]], "relaxed_in": "r²SCAN+rVV10", "starting_structure": "a calculated one from the Alexandria database"}, "values": {"magnetic_order": "antiferromagnetic", "kind_of_order_is_decided_in_this_method": false, "net_moment_μB_per_formula_unit": 0.0, "site_moments_μB": {"Ce": [1.1, -1.1]}, "list_of_orders": [{"order": "the ground state's order (spins opposed in all of the Ce–Ce pairs at 4.00 Å, half at 4.76 Å, all at 5.79 Å and all at 7.75 Å)", "energy_meV_per_magnetic_atom": -7.9}, {"order": "spins opposed in all of the Ce–Ce pairs at 4.00 Å, half at 4.76 Å, all at 5.79 Å and none at 7.75 Å", "energy_meV_per_magnetic_atom": -5.9}, {"order": "spins opposed in all of the Ce–Ce pairs at 4.00 Å, half at 4.76 Å, none at 5.79 Å and none at 7.75 Å", "energy_meV_per_magnetic_atom": -5.9}, {"order": "spins opposed in all of the Ce–Ce pairs at 4.00 Å, half at 4.76 Å, none at 5.79 Å and all at 7.75 Å", "energy_meV_per_magnetic_atom": -3.9}, {"order": "parallel spins", "energy_meV_per_magnetic_atom": 0}]}, "ground_state": {"method": "r²SCAN+rVV10", "program": "dft", "energy_above_hull_meV_per_atom": 36}, "notes_on_the_results": {"notes": ["By their coarse meshes of k-points, the list's energies can be several meV off.", "The crystal's strongest bonds, judged by their lengths, formed layers before its relaxation, and now form a three-dimensional network.", "The magnetic order is undecided, since the states that were compared may fill their orbitals differently. The values are for the one that ends lowest. Spins are opposed in all of the Ce–Ce pairs at 4.00 Å and in half at 4.76 Å. The spins form (110) layers 1.1 to 2.8 Å apart, two up and two down.", "This is the lowest state found from 18 collinear starts. The list's distances and energies, per Ce, are from rougher runs with fewer k-points, on the structure relaxed from parallel spins. With the two compared states relaxed and with the full k-points, this state lies 35 meV per Ce below parallel spins. The list leaves out further states, from −3.6 up.", "In our runs on such 4f spins, the parallel order and the best opposed one mostly lie within a few meV, so a difference this large probably comes from another filling of the 4f orbitals. So the order is in doubt."]}}